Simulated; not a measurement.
{"formula": "AgInTe2", "space_group": "I-42d", "property": "a U for most anions' p and metals' d shells, and the gap", "method": {"name": "ACBN0, starting from the crystal as relaxed in r²SCAN+rVV10", "program": "Octopus 16.4; Quantum ESPRESSO 7.5", "run_in": "PBEsol+U by ACBN0", "as_run": ["Octopus calculated a U, less its J, for each shell below, from its own orbitals and occupations by ACBN0, self-consistently in PBEsol, without spin or spin–orbit coupling and with no atom moved."], "by_quantity": ["band gap: PBEsol with ACBN0's U's"], "in_general": "ACBN0 gives most anions' p shells and most metals' filled or filling d shells a U, from their Hartree–Fock energy, self-consistently in PBEsol without spin–orbit coupling. Its orbitals aren't orthogonalised, which can change gaps by 1 eV. A magnet starts from its ground state's order, and its orbitals' states aren't searched. On 67 crystals, four magnetic, our tests missed measured gaps by 0.5 eV on average, and by up to 2.4. Octopus calculates the U's and the bands, and Quantum ESPRESSO checks the gap with the same U's. Our own scripts read the gaps from them."}, "notes": ["Octopus calculated a U, less its J, for each shell below, from its own orbitals and occupations by ACBN0, self-consistently in PBEsol, without spin or spin–orbit coupling and with no atom moved.", "Hubbard U: Ag 4d 8.70, In 4d 16.06 and Te 5p 2.62 eV. No other shell gets one. A state counts towards a U by its share on that shell, so the U is smaller, often by half, where the shell's band mixes with another.", "The band edges were sought on the k-mesh, and at the ground state's own edges and nearest valleys."], "values": {"band_gap_by_ACBN0_in_eV": 0.77, "mean_U_of_the_most_electronegative_anion's_p_shell_by_ACBN0_in_eV": 2.6}, "structure": {"cell": {"a": 6.481, "c": 12.74}, "sites": [["Ag", "4a", 0, 0, 0], ["In", "4b", 0, 0, 0.5], ["Te", "8d", 0.2459, 0.25, 0.125]], "relaxed_in": "r²SCAN+rVV10", "starting_structure": "a measured one from the Crystallography Open Database"}, "notes_on_the_results": {"notes": ["Band gap: those U's give 0.77 eV (Quantum ESPRESSO, which checks it, gives 0.78 eV). It is direct. In plain PBEsol, on the same structure, the gap is 0.07 eV."]}, "run_times": {"this_calculation": ["Octopus, PBEsol ACBN0 self-consistent DFT+U ground state with a second run without U (8 atoms, 32 k-points, 46×38×46 real-space grid): 29 min on 16 vCPUs (AMD EPYC)."]}}